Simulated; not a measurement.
{"formula": "InSb3", "space_group": "Cmcm", "property": "electric field gradients and quadrupole couplings", "method": {"name": "r²SCAN+rVV10", "program": "dft", "known_error": "In our tests on 74 crystals, 83 quadrupole couplings of various elements lay typically 10% from the measured ones, and within 25% four times in five, though small ones can be far off."}, "notes": ["The gradients are for atoms at rest. Vzz is the tensor's principal value of largest size. A coupling is the size of eQVzz/h, for the isotope's tabulated quadrupole moment Q (Stone, IAEA, INDC(NDS)-0833, 2021). A site's number counts its element's sites in the structure's order.", "Spin–orbit coupling is left out, which can move the gradients at and beside In and Sb. In our tests it moved some heavy elements' by next to nothing, and Bi's in Bi₂Se₃ by over half."], "caution": "Some of these results are doubtful; see the notes after them.", "values": {"sites": {"In": {"Vzz_1e21_V_per_m2": 2.52, "asymmetry": 0.29, "isotope": "115In", "quadrupole_coupling_size_MHz": 47.1, "highest_NQR_line_MHz": 7.79}, "Sb1": {"Vzz_1e21_V_per_m2": -12.5, "asymmetry": 0.42, "Vzz_axis": "along c (towards a neighbouring In)", "isotope": "121Sb", "quadrupole_coupling_size_MHz": 164, "highest_NQR_line_MHz": 47.7}, "Sb2": {"Vzz_1e21_V_per_m2": -19.3, "asymmetry": 0.41, "Vzz_axis": "towards a neighbouring In", "isotope": "121Sb", "quadrupole_coupling_size_MHz": 254, "highest_NQR_line_MHz": 73.8}}}, "structure": {"cell": {"a": 8.662, "b": 8.976, "c": 6.017}, "sites": [["In", "4c", 0, 0.2319, 0.25], ["Sb", "4c", 0, 0.7292, 0.25], ["Sb", "8g", 0.2414, 0.5126, 0.25]], "relaxed_in": "r²SCAN+rVV10", "starting_structure": "a calculated one from the Alexandria database"}, "ground_state": {"method": "r²SCAN+rVV10", "program": "dft", "energy_above_hull_meV_per_atom": 73, "magnetic_order": "none"}, "notes_on_the_results": {"notes": ["At Sb1, a coarser mesh of k-points changes the gradient by 6%.", "By Löwdin's projections, Sb1's p orbital along the axis of Vzz holds 1.18 electrons, and the two across it 1.03 each on average; Sb2's p orbital along the axis of Vzz holds 1.22 electrons, and the two across it 1.01 each on average. These counts move charge from anions to cations, so they compare only between sites with like neighbours, and to about 0.03 electron. In our tests such counts followed large changes of a gradient, but not always those of about 10%.", "At In, a coarser mesh of k-points may change the gradient by up to a quarter, or by 0.04 × 10²¹ V/m² where it is small."]}, "run_times": {"this_property": ["r²SCAN+rVV10 single point with electric field gradients, 2 runs (8 atoms): 14 s (1,764 k-points) and 17 s (800 k-points) on 16 vCPUs.", "r²SCAN+rVV10 single point (8 atoms, 360 k-points): 61 s on 4 vCPUs (Intel Xeon).", "Together these used 12 vCPU-minutes."]}}